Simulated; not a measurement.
{"formula": "BiInF6", "space_group": "R-3", "property": "relaxed structure and formation energy", "method": {"name": "r²SCAN", "program": "dft", "known_error": "On oxides and halides in our tests, it missed measured formation enthalpies by 0.07 eV per atom and volumes by 1% on average. Its competing phases and elements may have used any of our builds. Put on one zero, their energies agreed within 0.13 meV per atom in nine of ten, but about one magnetic run in fifty ended in another state."}, "notes": ["A learned potential took the relaxation's first steps, and DFT finished it. No distortion of lower symmetry was looked for, except any that an order of spins or orbitals brings, so the crystal may be unstable against one.", "The values with spin–orbit coupling rest on a further run, with no atom moved. All the others leave it out. In our tests on four compounds of Pb, formation energies lay 0.12 eV per atom below measured enthalpies on average without the coupling, and 0.03 below with it.", "The hull is built from a list of measured and predicted phases of these elements, in the same method. Most of those were relaxed by a learned potential and then loosely by DFT, which in a few left the potential's cell as it was.", "Without spin–orbit coupling, which lowers free atoms of Tl, Pb, Bi and Po, the cohesive energy is too high.", "The formation energy is relative to rhombohedral Bi, tetragonal In and F₂ molecules.", "Our list of phases has no other structure of this formula, so none was compared.", "Without spin–orbit coupling, the gap in r²SCAN of a compound of Pb, Bi or Po can be far wider than the real one, as it is in PbTe and Bi₂Te₃.", "With spin–orbit coupling a gap in r²SCAN is usually too narrow, so it needn't be nearer the real one than the gap without."], "values": {"formation_energy_eV_per_atom": -2.656, "energy_above_hull_meV_per_atom": 52, "cohesive_energy_eV_per_atom": 3.9, "band_gap_eV": 4.81, "gap_is_direct": false, "least_direct_gap_eV": 5.18, "density_g_per_cm3": 5.37, "volume_Å3_per_atom": 16.94, "magnetic_order": "none", "formation_energy_with_spin_orbit_eV_per_atom": -2.577, "band_gap_with_spin_orbit_eV": 4.36, "least_direct_gap_with_spin_orbit_eV": 4.74, "dimensions_of_bonding": 3, "is_polar": false, "nearest_neighbours_Å": {"In–F": 2.08, "Bi–F": 2.27}, "neighbours": {"Bi": "6 F at 2.27 Å [BiF₆ octahedron]", "In": "6 F at 2.08 Å [InF₆ octahedron]", "F": "1 In at 2.08 Å and 1 Bi at 2.27 Å (In–F–Bi 140°)"}, "lowest_mixture_of_other_formulas": [{"formula": "BiF3", "space_group": "Pnma", "share_of_atoms": 0.5, "formation_energy_eV_per_atom": -2.612, "structure_is_from": "the Materials Project"}, {"formula": "InF3", "space_group": "R-3c", "share_of_atoms": 0.5, "formation_energy_eV_per_atom": -2.804, "structure_is_from": "the Materials Project"}], "energy_above_that_mixture_meV_per_atom": 52}, "structure": {"cell": {"a": 5.523, "c": 15.387}, "sites": [["Bi", "3a", 0, 0, 0], ["In", "3b", 0, 0, 0.5], ["F", "18f", 0.0174, 0.3759, 0.2464]], "relaxed_in": "r²SCAN", "before_relaxation": {"source": "a calculated one from the Alexandria database", "space_group": "R-3", "cell": {"a": 5.647, "c": 15.529}, "sites": [["Bi", "3a", 0, 0, 0], ["In", "3b", 0, 0, 0.5], ["F", "18f", 0.0153, 0.3847, 0.2467]]}}, "notes_on_the_results": {"notes": ["Through its 6 F, Bi shares corners with 6 In. Through its 6 F, In shares corners with 6 Bi.", "The relaxed crystal is itself among the listed phases, one from Alexandria.", "No moments survive from a start with parallel spins.", "The band gap is indirect, from the zone-boundary point k = (0, 0.5, 1) to the zone-boundary point k = (0, 0, 1.5). The least direct gap lies at the zone-boundary point k = (0, 0, 1.5). Here k is in the reciprocal axes of the conventional cell."]}, "run_times": {"relaxation_and_ground_state": ["The learned potential PET-MAD, first guess at the structure, which DFT may not use (8 atoms): 9 s on 4 vCPUs (Intel Xeon).", "r²SCAN single point, 3 runs (8 atoms): from 8 s (4×4×4 k-mesh) to 11 s (320 k-points) on 4 vCPUs (AMD EPYC), summing to 28 s.", "r²SCAN relaxation (8 atoms, 81 k-points, 7 steps): 9 s on 4 vCPUs (AMD EPYC).", "r²SCAN single point with band energies, 2 runs (8 atoms, 4×4×4 k-mesh): 8 s (bands at 32 k-points) and 9 s (bands at 89 k-points) on 4 vCPUs (AMD EPYC).", "r²SCAN+SOC single point with band energies (8 atoms, 4×4×4 k-mesh, bands at 9 k-points): 14 s on 4 vCPUs (AMD EPYC).", "r²SCAN+SOC single point with band energies (8 atoms, 4×4×4 k-mesh, with a search for the band edges over many further k-points): 9 s on 16 vCPUs (AMD EPYC).", "Together these used 7.5 vCPU-minutes."]}}